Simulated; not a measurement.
{"formula": "NaTl3Fe2Cl8", "space_group": "C2", "property": "magnetic ordering temperature, exchange couplings and magnons", "method": {"name": "r²SCAN+U+rVV10 (U = 2.5 eV on Fe) fit to collinear orders' energies, with a classical Monte Carlo", "program": "The DFT code and UppASD 6.0.2", "known_error": "On oxides and fluorides with a U it was mostly too low, and came within a quarter of the measured ordering temperature for 7 of 9 in our first test but only 1 of 11 in a second, where it gave 0.1 to 2 times the measured one, and it was far too high for a ferromagnetic iodide."}, "notes": ["The couplings are from the energies of collinear orders, with the relaxed crystal held. 18 runs were made, in cells of up to 56 atoms. The k-meshes have 8 to 16 points.", "The magnons are from linear spin-wave theory without anisotropy.", "The Curie–Weiss temperature is much rougher than an ordering temperature, and can have the wrong sign where couplings compete.", "A coupling's neighbours are the number of such pairs that an atom of its first site has, on average.", "With the same couplings, quantum spins S would have mean-field and Curie–Weiss temperatures (S + 1)/S times as large as these classical ones.", "With a U the couplings and magnons may still be too strong. Classical spins order too low, which can hide that in the temperature.", "The values leave out spin–orbit coupling.", "The remaining notes are on the crystal's structure and ground state.", "In our tests on five chlorides and bromides, the gap in r²SCAN with a U was up to 1.5 eV too narrow.", "r²SCAN+U+rVV10 can choose the wrong magnetic order, or give one to a crystal that really has none.", "With a U, an order of the d orbitals can distort a crystal far more than it really does."], "values": {"neel_temperature_K": 4.1, "mean_field_temperature_K": 8.0, "curie_weiss_temperature_K": -9.9, "model_keeps_the_order": true, "magnon_bandwidth_meV": 1.1, "fastest_magnon_speed_km_per_s": 0.64, "slowest_magnon_speed_km_per_s": 0.17, "mean_spins_with_what_they_induce_μB": {"Fe": 4.0}, "chief_couplings": [{"pair": "Fe–Fe", "distance_Å": 5.22, "neighbours": 2, "spins": "opposed", "J_meV": -0.84}, {"pair": "Fe–Fe", "distance_Å": 5.38, "neighbours": 1, "spins": "parallel", "J_meV": 0.02}, {"pair": "Fe–Fe", "distance_Å": 6.86, "neighbours": 2, "spins": "parallel", "J_meV": -0.02}, {"pair": "Fe–Fe", "distance_Å": 6.99, "neighbours": 1, "spins": "opposed", "J_meV": -0.22}, {"pair": "Fe–Fe", "distance_Å": 7.01, "neighbours": 2, "spins": "parallel", "J_meV": -0.1}, {"pair": "Fe–Fe", "distance_Å": 7.16, "neighbours": 2, "spins": "opposed", "J_meV": -0.16}, {"pair": "Fe–Fe", "distance_Å": 7.16, "neighbours": 2, "spins": "opposed", "J_meV": -0.08}, {"pair": "Fe–Fe", "distance_Å": 8.84, "neighbours": 2, "spins": "parallel", "J_meV": 0.0}, {"pair": "Fe–Fe", "distance_Å": 8.86, "neighbours": 2, "spins": "opposed", "J_meV": 0.03}, {"pair": "Fe–Fe", "distance_Å": 8.88, "neighbours": 1, "spins": "parallel", "J_meV": -0.01}]}, "structure": {"cell": {"a": 12.48, "b": 7.013, "c": 8.863, "beta": 90.07}, "sites": [["Na", "2a", 0, 0, 0], ["Tl", "2b", 0, 0.0521, 0.5], ["Tl", "4c", 0.1668, 0.4994, 0.1168], ["Fe", "4c", 0.1702, 0.5071, 0.687], ["Cl", "4c", 0.0605, 0.2838, 0.8142], ["Cl", "4c", 0.1003, 0.7797, 0.7906], ["Cl", "4c", 0.1671, 0.961, 0.1881], ["Cl", "4c", 0.1765, 0.3782, 0.4517]], "relaxed_in": "r²SCAN+U+rVV10 (U = 2.5 eV on Fe)", "starting_structure": "a calculated one from the Alexandria database"}, "ground_state": {"method": "r²SCAN+U+rVV10", "program": "dft", "energy_above_hull_meV_per_atom": 66, "magnetic_order": "antiferromagnetic"}, "notes_on_the_results": {"notes": ["They are fitted to E = −Σ J e·e over pairs of unit vectors, so a positive J favours parallel spins. There are 10 couplings, out to 8.9 Å, which take in those of longer bonds. The fit misses the energies by 0.00 meV per spin, where those energies span 2.3 meV per spin.", "All of one atom's couplings add up to: Fe +2.06 meV. In such a sum each counts as positive where it favours this order. In the model, parallel spins lie 2.3 meV per spin above this order, with the structure held.", "In the model this order is stable against every small turn, so no spiral, canting or other order lies lower.", "The remaining notes are on the crystal's structure and ground state.", "The crystal's relaxation began in space group P-3m1 with 14 atoms in the primitive cell, and didn't keep that symmetry."]}, "run_times": {"this_property": ["r²SCAN+U+rVV10 single point, 18 runs (spin-polarised): from 17 s (28 atoms, 16 k-points) to 81 s (56 atoms, 8 k-points) on 16 vCPUs (Intel Xeon), summing to 16 min.", "UppASD, classical Heisenberg Monte Carlo temperature scan with the model's ground state and spin waves (4 spins and 34 couplings per cell, supercells of some thousands of spins): 21 s on 16 vCPUs (AMD EPYC).", "Together these used 4.3 vCPU-hours."]}}